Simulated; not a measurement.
{"formula": "Ba2BiRhO6", "space_group": "Fm-3m", "property": "Bader charges", "method": {"name": "r²SCAN, with Bader's analysis of the density", "program": "our DFT code", "known_error": "In our tests on over 100 crystals, our DFT code's and VASP's mean charges of an element differed by 0.01 e in the median, and by about 0.3 e at most, in perchlorates, where our DFT code's match a calculation with all the electrons."}, "notes": ["A Bader charge is not an oxidation state: in a salt it's usually smaller, and in an alloy it also counts how the atoms share the space.", "Our own script averages the atoms' charges, and gives any maximum of the density on a bond between two like atoms of a non-metal or metalloid to those atoms.", "Electrons between the atoms, as in an electride, count as an atom's unless the density has a maximum there.", "The values leave out spin–orbit coupling.", "The remaining notes are on the crystal's structure and ground state.", "Without a U, r²SCAN can turn an insulating oxide or halide with moments into a metal.", "The magnetic orders were compared without spin–orbit coupling, which is strong on Rh, and can change which is lowest.", "r²SCAN can give a metal moments that are too large, or that the real one lacks, and can choose the wrong order."], "structure": {"cell": {"a": 8.45}, "sites": [["Ba", "8c", 0.25, 0.25, 0.25], ["Bi", "4a", 0, 0, 0], ["Rh", "4b", 0.5, 0.5, 0.5], ["O", "24e", 0.2665, 0, 0]], "relaxed_in": "r²SCAN", "starting_structure": "a calculated one from the Open Quantum Materials Database"}, "values": {"mean_charges_e": {"Ba": 1.6, "Bi": 2.05, "Rh": 1.76, "O": -1.17}, "mean_basin_volumes_Å3": {"Ba": 23.1, "Bi": 15.1, "Rh": 10.2, "O": 13.2}}, "ground_state": {"method": "r²SCAN", "program": "our DFT code", "energy_above_hull_meV_per_atom": 65, "magnetic_order": "ferromagnetic"}, "run_times": {"this_property": ["Our DFT code, r²SCAN single point with Bader charges (10 atoms, 1,024 k-points, spin-polarised): 18 s on 4 vCPUs (AMD EPYC)."]}}